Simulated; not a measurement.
{"formula": "La6Co2Zn", "space_group": "Immm", "property": "magnetic ground state among collinear orders", "method": {"name": "r²SCAN", "program": "dft", "known_error": "On metals of V to Ni other than oxides and halides in our tests, it told rightly whether a magnet has a net moment or is an antiferromagnet in 82 of 96, made strong magnets' net moments 14% too large on average, and gave moments to 13 of 22 that have no magnetic order. Its competing phases and elements may have used any of our builds. Put on one zero, their energies agreed within 0.13 meV per atom in nine of ten, but about one magnetic run in fifty ended in another state."}, "notes": ["The moments are spins alone, and a site's is that within a sphere whose radius is about 0.4 of its atom's shortest bond.", "A label such as La2 counts that element's sites, in the structure's order.", "Moments that are too large can reverse the polarisation's sign, as they do in iron.", "r²SCAN puts the magnetic metals Cr, Fe and Co too low in energy beside many of their compounds, so one that has been made can seem unstable, most of all where that element is among its competing phases.", "In our tests r²SCAN made most magnetic metals' net moments too large, a few by over half. A weak moment can be several times too large, and even a large one may not be real."], "caution": "Some of these results are doubtful; see the notes after them.", "structure": {"cell": {"a": 9.633, "b": 10.308, "c": 10.22}, "sites": [["La", "8l", 0, 0.3049, 0.2334], ["La", "8m", 0.1803, 0, 0.1696], ["La", "8n", 0.2835, 0.3268, 0], ["Co", "4g", 0, 0.2316, 0], ["Co", "4i", 0, 0, 0.3815], ["Zn", "2b", 0, 0.5, 0.5], ["Zn", "2d", 0.5, 0, 0.5]], "relaxed_in": "r²SCAN", "starting_structure": "a guess, made by putting other elements into a known structure and scaling its cell"}, "values": {"magnetic_order": "ferromagnetic", "kind_of_order_is_decided_in_this_method": false, "net_moment_μB_per_formula_unit": 0.42, "magnetisation_T": 0.019, "site_moments_μB": {"La2": -0.05, "La3": -0.04, "Co1": -0.05, "Co2": 0.88, "Zn1": 0.06}, "spin_polarisation_at_fermi_level_percent": -16, "list_of_orders": [{"order": "parallel spins", "energy_meV_per_magnetic_atom": 0}, {"order": "spins opposed in half of the Co2–Co2 pairs at 7.55 Å", "energy_meV_per_magnetic_atom": 0.0}, {"order": "spins opposed in all of the Co2–Co2 pairs at 7.55 Å", "energy_meV_per_magnetic_atom": 2.8}, {"order": "no moments", "energy_meV_per_magnetic_atom": 24}]}, "ground_state": {"method": "r²SCAN", "program": "dft", "energy_above_hull_meV_per_atom": 38}, "notes_on_the_results": {"notes": ["By their coarse meshes of k-points, the list's energies can be several meV off.", "The polarisation is averaged over about 0.1 eV, and is negative since it favours the minority spin.", "The crystal's relaxation moved far from the starting structure.", "The magnetic order is undecided, since the lowest states are too close to rank with confidence. One of them has opposed spins and no net moment, and the values are for another.", "This is the lowest state found from seven collinear starts. The list's distances and energies, per magnetic atom, are from rougher runs with fewer k-points, on the structure relaxed from parallel spins. With the full k-points, and relaxed only where that promised a gain, the best other state lies 0.9 meV per magnetic atom higher. The atoms that count as magnetic here are half of the Co."]}}